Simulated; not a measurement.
{"formula": "Th2Cu", "space_group": "I4/mcm", "property": "electric field gradients and quadrupole couplings", "method": {"name": "r²SCAN", "program": "dft", "known_error": "In our tests on 74 crystals, 83 quadrupole couplings of various elements lay typically 10% from the measured ones, and within 25% four times in five, though small ones can be far off."}, "notes": ["The gradients are for atoms at rest. Vzz is the tensor's principal value of largest size. A coupling is the size of eQVzz/h, for the isotope's tabulated quadrupole moment Q (Stone, IAEA, INDC(NDS)-0833, 2021).", "Spin–orbit coupling is left out, which can move the gradients at and beside Th. In our tests it moved some heavy elements' by next to nothing, and Bi's in Bi₂Se₃ by over half.", "We haven't compared a gradient at Th with measurement, so the known error doesn't cover it."], "caution": "Some of these results are doubtful; see the notes after them.", "structure": {"cell": {"a": 7.317, "c": 5.707}, "sites": [["Th", "8h", 0.1609, 0.6609, 0], ["Cu", "4a", 0, 0, 0.25]], "relaxed_in": "r²SCAN", "starting_structure": "a measured one from the Crystallography Open Database"}, "values": {"sites": {"Th": {"Vzz_1e21_V_per_m2": -41.8, "asymmetry": 0.08, "isotope": "229Th", "quadrupole_coupling_size_MHz": 3140, "highest_NQR_line_MHz": 941}, "Cu": {"Vzz_1e21_V_per_m2": -0.39, "asymmetry": 0.0, "Vzz_axis": "along c (towards a neighbouring Cu)", "isotope": "63Cu", "quadrupole_coupling_size_MHz": 2.09, "highest_NQR_line_MHz": 1.05}}}, "ground_state": {"method": "r²SCAN", "program": "dft", "energy_above_hull_meV_per_atom": 11, "magnetic_order": "none"}, "notes_on_the_results": {"notes": ["At Cu, a coarser mesh of k-points changes the gradient by 10%.", "By Löwdin's projections, Cu's d orbitals hold 9.64 electrons, and dxy + dx²−y² − (dxz + dyz)/2 − dz² is −0.03, with z along the axis of Vzz. These counts move charge from anions to cations, so they compare only between sites with like neighbours, and to about 0.03 electron. A positive imbalance makes Vzz more positive, but uneven p orbitals, which aren't counted, often outweigh it.", "At Th, a coarser mesh of k-points may change the gradient by up to a quarter, or by 0.04 × 10²¹ V/m² where it is small.", "The remaining notes are on the crystal's structure and ground state.", "Learned potentials relaxed some other structures of this formula and put them higher, and DFT didn't calculate them, so one may still be lower."]}, "run_times": {"this_property": ["r²SCAN single point with electric field gradients (6 atoms, 2,592 k-points): 22 s on 16 vCPUs (Intel Xeon).", "r²SCAN single point with electric field gradients (6 atoms, 11×11×11 k-mesh): 20 s on 4 vCPUs (AMD EPYC).", "r²SCAN single point (6 atoms, 9×9×9 k-mesh): 21 s on 4 vCPUs (AMD EPYC).", "Together these used 8.6 vCPU-minutes."]}}